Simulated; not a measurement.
{"formula": "MoRu3", "space_group": "P-6m2", "property": "surface energy and work function", "of": {"face": "(1 0 -1 1)", "terminations": ["Mo, with Ru at 0.18 Å beneath it as cut", "Ru, with Ru at 0.20 Å and Ru at 1.17 Å beneath it as cut"]}, "method": {"name": "r²SCAN on a slab", "program": "dft", "known_error": "In our r²SCAN tests, work functions were 0.2 eV too low on average and up to 0.7 (37 faces of 16 crystals), and five elements' mean surface energies within 21% of measurement; compounds' are untested."}, "notes": ["The surface stress is rough: in our test on one face of a metal, it went from 0.8 to 1.9 N/m with the mesh and the thickness.", "The cut breaks 36.6 Ru–Ru (2.64 to 2.73 Å), 8.1 Mo–Mo (2.73 Å) and 8.1 Mo–Ru (2.73 Å) bonds per nm², for the two new faces together.", "The slab's two sides differ, so its energy and stress are their means, and any pair of numbers is in the order of the terminations.", "The slab is bare and stoichiometric. A learned potential (PET-OMat) chose its cut and starting positions, from which r²SCAN relaxed it, with its middle held. A reconstruction may have been missed, and no other thickness was tried."], "caution": "The crystal's structure or ground state is in some doubt; see the notes after the results.", "structure": {"cell": {"a": 2.729, "c": 8.698}, "sites": [["Mo", "1a", 0, 0, 0], ["Ru", "1b", 0, 0, 0.5], ["Ru", "2h", "1/3", "2/3", 0.2559]], "relaxed_in": "r²SCAN", "starting_structure": "an ordered model of a disordered alloy, made by putting other elements into a structure from the Materials Project or the Crystallography Open Database and relaxing it with the learned potential PET-OMat", "slab": {"atoms": 28, "thickness_A": 16.0, "surface_cell": {"a": 2.73, "b": 9.12, "gamma": 81.4}}}, "values": {"mean_surface_energy_J_per_m2": 3.0, "work_function_eV": [4.62, 4.79], "mean_tensile_surface_stress_averaged_over_directions_N_per_m": 3.7, "outer_atoms_move_out_from_slab_middle_A": [{"Mo": -0.05}, {"Ru": -0.12}]}, "ground_state": {"method": "r²SCAN", "program": "dft", "energy_above_hull_meV_per_atom": 108, "magnetic_order": "none"}, "notes_on_the_results": {"notes": ["Another cut of this face gives 2.99 J/m², as the mean of its two sides.", "The remaining notes are on the crystal's structure and ground state.", "The crystal lies 108 meV per atom above another structure of this formula, one from the Materials Project in space group P6_3/mmc."]}, "run_times": {"this_property": ["The learned potential PET-OMat, first guess at the structure, which DFT may not use (4 atoms): 7 s on 4 vCPUs (AMD EPYC).", "The learned potential PET-OMat, screening and relaxations of candidate slabs, 3 runs (at most 112 atoms): from 27 s (1 face) to 75 s (14 faces) on 16 vCPUs (Intel Xeon), summing to 2.2 min.", "r²SCAN relaxation in a fixed cell (8 atoms, 196 k-points, cell with vacuum, 4 steps): 17 s on 4 vCPUs (AMD EPYC).", "r²SCAN relaxation in a fixed cell, 3 runs (28 atoms, cell with vacuum): from 39 s (70 k-points, 5 steps) to 1.8 min (56 k-points, 6 steps) on 16 vCPUs (AMD EPYC), summing to 4.1 min.", "r²SCAN single point, 4 runs: from 13 s (4 atoms, 3,200 k-points) to 90 s (4 atoms, 3,480 k-points) on 4 vCPUs (AMD EPYC), summing to 2.9 min.", "r²SCAN single point, 3 runs (28 atoms, cell with vacuum): from 46 s (140 k-points) to 2.6 min (120 k-points) on 16 vCPUs (AMD EPYC), summing to 5.5 min.", "Together these used 3.4 vCPU-hours.", "These runs were for 4 cuts of its faces together."]}}